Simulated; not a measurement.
{"material": "amorphous Y₃₅Al₂₅Zr₂₃Hf₁₇ oxide", "family": "amorphous high-κ oxides", "design": {"base": "Y", "second": "Zr", "second_percent": 23, "third": "Al", "third_percent": 25, "fourth": "Hf", "fourth_percent": 17, "nitrogen": 0}, "nominal_atomic_percent": {"Al": 9.26, "Hf": 6.3, "O": 62.96, "Y": 12.96, "Zr": 8.52}, "method": "One cell of this glass, which learned potentials quenched from the melt and DFT then relaxed. One cell's values scatter about the glass's. Springs kept the hot anions from pairing. So fast a quench leaves more disorder than a real glass has, and the composition may really crystallise or unmix. VASP then calculated the cells in r²SCAN+rVV10 at one k-point, without spin. A cell counts as relaxed if no force is over 0.15 eV/Å. A learned potential proposes how the ions follow a strain or a field, and directions in which it slides are pinned. That can leave one cell's modulus a fifth too high. The moduli are Voigt's averages, an upper bound. Neighbours are counted within 1.32 times the cation's usual distance to its three nearest anions, and their means are over the cations. The mean bond length averages each kind of bond's median. The formation energy is from the elements' crystals and molecules, whose runs had their own cutoff and k-meshes, with no correction. The electrons' responses are plain r²SCAN's. The spectrum is of independent electrons on a finer mesh, with the empty bands raised by HSE06's shift. Tauc's line is fitted where α is 30,000 to 200,000 per cm, and no gap is given where it ends well below the cells' lowest transitions. The index is at 633 nm, from ε∞ in a finite field, with that spectrum's dispersion.", "check_against_measurements": {"summary": "Against measurements on dense films and bulk glasses of oxides and oxynitrides, this method's mean error, and its root-mean-square error in a change, were: density 1% low and 5% (45 cases); Young's modulus 18% low and 21% (29 cases); index 1% high and 3% (34 cases); dielectric constant κ 3% low and 37% (76 cases); Tauc gap 13% low and 23% (31 cases, and 1 with no value). Over amorphous materials of all sorts, they were 1% high and 2% for 50 bond lengths, and 1% high and 13% for 53 coordination numbers. No formation energy or thermal conductivity was compared.", "properties": {"density": {"bar": "met", "least_change_taken_as_resolved": "12%"}, "Young's modulus": {"bar": "missed, with an error in a change of 21% (23% among films), against a bar of 11% and 64% for predicting no change", "least_change_taken_as_resolved": "26%"}, "refractive index": {"bar": "missed, with an error in a change of 4.1% among films, against a bar of 3.5% and 19% for predicting no change", "least_change_taken_as_resolved": "7%"}, "dielectric constant κ": {"bar": "missed, with an error in a change of 37% (45% among films), against a bar of 15% and 90% for predicting no change", "least_change_taken_as_resolved": "57%"}, "Tauc gap": {"bar": "missed, with an error in a change of 23%, against a bar of 9% and 39% for predicting no change", "least_change_taken_as_resolved": "26%"}, "mean bond length": {"bar": "missed, with an error in a change of 2.7% among films, against a bar of 2% and 22% for predicting no change", "least_change_taken_as_resolved": "4%"}, "mean coordination number": {"bar": "missed, with an error in a change of 13% (15% among films), against a bar of 10% and 69% for predicting no change", "least_change_taken_as_resolved": "17%"}}}, "atoms_in_the_cell": {"Al": 10, "Hf": 6, "O": 61, "Y": 12, "Zr": 8}, "density_g_per_cm3": 5.691, "youngs_modulus_gpa": 132.824, "mean_coordination": 6.056, "mean_bond_length_angstrom": 2.136, "formation_energy_ev_per_atom": -3.634, "static_dielectric_constant": 16.867, "refractive_index": 1.99, "tauc_gap_ev": 5.336, "bulk_modulus_gpa": 117.12, "shear_modulus_gpa": 50.658, "electronic_dielectric_constant": 3.852, "hse06_gap_between_levels_at_gamma_ev": 5.213, "failures": [], "structure_from_the_learned_potential": {"cubic_cell_side_angstrom": 10.637, "positions_angstrom": {"Al": [[0.278, 9.687, 4.883], [0.996, 3.922, 8.416], [1.864, 9.727, 10.195], [8.23, 4.587, 3.809], [0.114, 3.692, 5.144], [0.575, 6.597, 5.533], [7.143, 0.012, 10.156], [5.332, 0.895, 2.007], [7.782, 2.348, 1.792], [5.212, 2.914, 3.893]], "Hf": [[9.896, 6.928, 2.865], [9.923, 9.994, 1.759], [5.329, 1.542, 7.135], [9.15, 4.719, 0.608], [3.746, 6.524, 5.086], [1.871, 4.474, 2.467]], "O": [[0.393, 8.164, 1.553], [2.596, 10.573, 8.843], [6.574, 1.313, 0.658], [1.176, 2.245, 8.757], [2.346, 4.684, 9.109], [5.952, 3.553, 7.936], [9.708, 6.905, 9.292], [8.806, 0.951, 2.333], [3.687, 2.336, 7.944], [9.793, 0.494, 8.151], [0.938, 0.183, 0.598], [0.388, 7.969, 4.338], [6.516, 1.972, 3.045], [7.761, 8.63, 8.243], [4.121, 3.972, 2.832], [6.645, 1.117, 8.787], [0.386, 4.519, 6.867], [8.85, 3.641, 5.212], [1.813, 2.919, 1.169], [6.338, 9.162, 10.623], [10.451, 4.486, 9.598], [2.149, 6.8, 6.33], [4.555, 7.601, 3.562], [8.872, 10.267, 10.575], [2.839, 9.709, 3.485], [7.17, 1.405, 5.947], [5.866, 10.004, 2.786], [7.858, 5.044, 9.637], [4.253, 1.301, 3.611], [2.999, 5.826, 1.074], [10.001, 7.004, 6.713], [8.512, 3.255, 7.811], [4.068, 0.275, 6.212], [5.079, 2.928, 5.654], [1.385, 3.16, 3.905], [8.546, 6.548, 1.286], [8.165, 6.352, 3.804], [2.987, 8.695, 0.445], [5.046, 5.637, 6.269], [2.373, 6.052, 3.713], [6.775, 3.957, 1.111], [10.599, 5.387, 4.326], [9.369, 10.245, 5.601], [8.895, 3.754, 2.429], [8.706, 8.825, 2.863], [4.77, 3.809, 10.206], [7.554, 5.83, 6.886], [4.116, 8.307, 5.963], [0.28, 5.486, 1.559], [6.512, 9.001, 5.027], [3.16, 7.111, 8.874], [0.419, 10.596, 3.376], [1.059, 8.58, 9.112], [5.736, 6.654, 9.028], [0.26, 2.054, 5.963], [5.693, 6.821, 1.08], [3.841, 0.963, 1.04], [4.746, 9.068, 8.315], [1.325, 9.687, 6.364], [8.67, 2.694, 0.12], [6.503, 4.325, 4.142]], "Y": [[7.66, 7.335, 10.062], [9.843, 8.882, 7.852], [7.711, 0.074, 4.12], [3.097, 2.238, 10.1], [10.219, 1.457, 9.994], [6.679, 7.793, 2.877], [2.509, 7.885, 2.432], [6.273, 7.827, 6.959], [2.031, 1.126, 7.014], [2.199, 1.184, 2.673], [1.308, 6.506, 10.122], [4.288, 5.083, 8.318]], "Zr": [[6.848, 4.088, 6.184], [2.835, 8.659, 7.568], [4.693, 8.085, 10.063], [6.854, 3.132, 9.721], [4.531, 9.824, 4.471], [4.956, 4.947, 1.254], [9.079, 1.599, 6.699], [9.257, 5.436, 7.906]]}}, "structure_relaxed_by_dft": {"cubic_cell_side_angstrom": 10.627, "positions_angstrom": {"Al": [[0.281, 9.675, 4.88], [0.994, 3.927, 8.408], [1.872, 9.723, 10.192], [8.199, 4.577, 3.793], [0.1, 3.685, 5.135], [0.579, 6.582, 5.536], [7.141, 0.008, 10.149], [5.336, 0.889, 2.0], [7.78, 2.348, 1.786], [5.198, 2.901, 3.889]], "Hf": [[9.886, 6.921, 2.874], [9.922, 9.98, 1.754], [5.325, 1.53, 7.131], [9.134, 4.725, 0.606], [3.74, 6.514, 5.086], [1.861, 4.461, 2.458]], "O": [[0.4, 8.147, 1.553], [2.593, 10.578, 8.841], [6.579, 1.314, 0.657], [1.176, 2.254, 8.752], [2.339, 4.693, 9.105], [5.945, 3.535, 7.921], [9.694, 6.906, 9.286], [8.813, 0.957, 2.326], [3.679, 2.354, 7.929], [9.803, 0.503, 8.156], [0.952, 0.182, 0.613], [0.393, 7.958, 4.344], [6.508, 1.974, 3.037], [7.75, 8.651, 8.232], [4.097, 3.933, 2.822], [6.644, 1.111, 8.781], [0.382, 4.516, 6.852], [8.828, 3.636, 5.195], [1.785, 2.91, 1.159], [6.346, 9.15, 0.004], [10.435, 4.489, 9.582], [2.154, 6.782, 6.33], [4.561, 7.581, 3.56], [8.873, 10.262, 10.567], [2.83, 9.685, 3.496], [7.145, 1.384, 5.951], [5.871, 9.991, 2.776], [7.847, 5.045, 9.622], [4.257, 1.28, 3.61], [2.986, 5.797, 1.079], [9.992, 7.002, 6.706], [8.497, 3.256, 7.796], [4.051, 0.261, 6.217], [5.069, 2.912, 5.647], [1.386, 3.149, 3.909], [8.522, 6.553, 1.292], [8.154, 6.34, 3.802], [2.987, 8.685, 0.449], [5.045, 5.616, 6.258], [2.374, 6.036, 3.709], [6.785, 3.964, 1.108], [10.595, 5.378, 4.325], [9.364, 10.243, 5.597], [8.89, 3.748, 2.426], [8.713, 8.817, 2.872], [4.774, 3.808, 10.197], [7.547, 5.831, 6.879], [4.118, 8.292, 5.963], [0.267, 5.478, 1.56], [6.507, 9.0, 5.016], [3.169, 7.12, 8.868], [0.423, 10.582, 3.376], [1.066, 8.58, 9.109], [5.736, 6.656, 8.994], [0.246, 2.055, 5.956], [5.666, 6.812, 1.061], [3.848, 0.962, 1.035], [4.751, 9.092, 8.319], [1.322, 9.684, 6.361], [8.668, 2.701, 0.119], [6.47, 4.328, 4.119]], "Y": [[7.648, 7.326, 10.046], [9.841, 8.885, 7.854], [7.714, 0.07, 4.116], [3.094, 2.24, 10.082], [10.23, 1.466, 10.006], [6.679, 7.791, 2.852], [2.515, 7.872, 2.43], [6.271, 7.826, 6.948], [2.02, 1.141, 7.008], [2.195, 1.178, 2.667], [1.305, 6.51, 10.123], [4.282, 5.074, 8.304]], "Zr": [[6.823, 4.093, 6.17], [2.84, 8.676, 7.566], [4.691, 8.079, 10.057], [6.849, 3.133, 9.709], [4.534, 9.813, 4.467], [4.955, 4.932, 1.266], [9.059, 1.588, 6.699], [9.247, 5.432, 7.892]]}}, "run_times": ["melt and quench on the learned potential PET-MAD-S 1.6 (with VASP's single points, to correct its pressure), 6 runs (97 to 100 atoms): 4,415 to 8,133 s each on 4 vCPUs (AMD EPYC).", "r²SCAN+rVV10 relaxation in VASP, 6 runs (97 to 100 atoms): 164 to 523 s each on 16 vCPUs (AMD EPYC, Intel Xeon).", "r²SCAN response to a field in VASP, 4 runs (97 to 100 atoms): 759 to 1,143 s each on 16 vCPUs (AMD EPYC, Intel Xeon).", "r²SCAN+rVV10 force constants in VASP, 4 runs (97 to 100 atoms): 257 to 779 s each on 16 vCPUs (AMD EPYC, Intel Xeon).", "r²SCAN+rVV10 elastic constants in VASP, 6 runs (97 to 100 atoms): 612 to 1,409 s each on 16 vCPUs (AMD EPYC, Intel Xeon).", "HSE06 levels in VASP, 4 runs (97 to 100 atoms): 126 to 262 s each on 16 vCPUs (AMD EPYC, Intel Xeon).", "r²SCAN optical spectrum in VASP, 4 runs (97 to 100 atoms): 377 to 859 s each on 16 vCPUs (AMD EPYC, Intel Xeon)."]}